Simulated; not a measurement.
{"formula": "PdIn2Sn2", "space_group": "I4_1/amd", "property": "relaxed structure and formation energy", "method": {"name": "r²SCAN", "program": "dft", "known_error": "On alloys and other crystals with few anions or none in our tests, it missed measured formation enthalpies by 0.05 eV per atom and volumes by 1.5% on average. Its competing phases and elements may have used any of our builds. Put on one zero, their energies agreed within 0.13 meV per atom in nine of ten, but about one magnetic run in fifty ended in another state."}, "notes": ["A learned potential took the relaxation's first steps, and DFT finished it. No distortion of lower symmetry was looked for, except any that an order of spins or orbitals brings, so the crystal may be unstable against one.", "The values with spin–orbit coupling rest on a further run, with no atom moved. All the others leave it out.", "The hull is built from a list of measured and predicted phases of these elements, in the same method. Most of those were relaxed by a learned potential and then loosely by DFT, which in a few left the potential's cell as it was.", "In our tests the cohesive energies of 22 transition metals missed by 0.4 eV per atom on average, and a compound carries its elements' errors in proportion.", "The states at the Fermi level are averaged over about 0.1 eV.", "The formation energy is relative to fcc Pd (ferromagnetic in r²SCAN, unlike the real metal; the moments lower that metal by about 10 meV per Pd atom), tetragonal In and grey Sn.", "Our list of phases has no other structure of this formula, so none was compared.", "r²SCAN puts grey tin, the reference for Sn, about 0.1 eV per atom too far below white tin, the metal (against the real difference in Mehl et al., arXiv:2010.07168). So a metal's formation energy can be about 0.1 eV too high for each Sn atom, as our fit to measured intermetallics also finds, with a wide scatter. That changes its energy above the hull only where elemental Sn is a competing phase."], "structure": {"origin_choice": 2, "cell": {"a": 4.69, "c": 22.388}, "sites": [["Pd", "4a", 0, 0.75, 0.125], ["In", "8e", 0, 0.25, 0.0608], ["Sn", "8e", 0, 0.25, 0.2035]], "relaxed_in": "r²SCAN", "before_relaxation": {"source": "a calculated one from the Alexandria database", "space_group": "I4_1/amd", "origin_choice": 2, "cell": {"a": 4.728, "c": 22.464}, "sites": [["Pd", "4a", 0, 0.75, 0.125], ["In", "8e", 0, 0.25, 0.0587], ["Sn", "8e", 0, 0.25, 0.2028]]}}, "values": {"formation_energy_eV_per_atom": -0.129, "energy_above_hull_meV_per_atom": 166, "cohesive_energy_eV_per_atom": 3.21, "band_gap_eV": 0.0, "states_at_fermi_level_per_eV_per_atom": 0.45, "unenhanced_sommerfeld_coefficient_mJ_per_K2_per_mol_of_atoms": 1.05, "density_g_per_cm3": 7.74, "volume_Å3_per_atom": 24.62, "magnetic_order": "none", "formation_energy_with_spin_orbit_eV_per_atom": -0.126, "band_gap_with_spin_orbit_eV": 0.0, "states_at_fermi_level_with_spin_orbit_per_eV_per_atom": 0.45, "dimensions_of_bonding": 3, "is_polar": false, "nearest_neighbours_Å": {"Pd–In": 2.75, "Pd–Sn": 2.93}, "neighbours": {"Pd": "4 In at 2.75 Å and 4 Sn at 2.93 Å", "In": "2 Pd at 2.75 Å (117° apart) and 7 Sn (1 at 3.19, 4 at 3.33 and 2 at 3.36 Å)", "Sn": "2 Pd at 2.93 Å, 2 Sn at 3.14 Å and 7 In (1 at 3.19, 4 at 3.33 and 2 at 3.36 Å)"}, "shortest_distances_of_other_pairs_Å": {"In–In": 3.59}, "lowest_mixture_of_other_formulas": [{"formula": "Pd3In7", "space_group": "Im-3m", "share_of_atoms": 0.5, "formation_energy_eV_per_atom": -0.458, "structure_is_from": "the Materials Project"}, {"formula": "Sn", "share_of_atoms": 0.35}, {"formula": "PdInSn", "space_group": "F-43m", "share_of_atoms": 0.15, "formation_energy_eV_per_atom": -0.438, "structure_is_from": "Alexandria"}], "energy_above_that_mixture_meV_per_atom": 166}, "notes_on_the_results": {"notes": ["No lower state came from starting with parallel or opposed spins."]}, "run_times": {"relaxation_and_ground_state": ["The learned potential PET-MAD, first guess at the structure, which DFT may not use (10 atoms): 14 s on 4 vCPUs (AMD EPYC).", "r²SCAN single point, 7 runs (10 atoms): from 14 s (128 k-points, light settings) to 34 s (512 k-points) on 4 vCPUs (Intel Xeon), summing to 2.5 min.", "r²SCAN single point, 4 runs (20 atoms, spin-polarised, light settings): from 9 s (64 k-points) to 20 s (100 k-points) on 16 vCPUs, summing to 56 s.", "r²SCAN relaxation, 2 runs (10 atoms, 5 steps): 11 s (243 k-points) and 21 s (512 k-points) on 16 vCPUs (Intel Xeon).", "r²SCAN single point with band energies (10 atoms, 243 k-points, bands at 87 k-points): 28 s on 16 vCPUs (Intel Xeon).", "r²SCAN single point with density of states (10 atoms, 72 k-points, 576-point k-mesh for the density of states): 25 s on 4 vCPUs (Intel Xeon).", "r²SCAN+SOC single point with density of states (10 atoms, 72 k-points, 576-point k-mesh for the density of states): 33 s on 16 vCPUs (Intel Xeon).", "Together these used 52 vCPU-minutes."]}}